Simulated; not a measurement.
{"formula": "PuP2IO8", "space_group": "C2/m", "property": "magnetic ground state among collinear orders", "method": {"name": "r²SCAN+U (U = 1 eV on Pu)", "program": "dft", "known_error": "Our tests don't give its error for the magnetic order of a compound of Np or Pu, and it can choose the wrong order, or give one to a crystal that really has none."}, "notes": ["The moments are spins alone, and a site's is that within a sphere whose radius is about 0.4 of its atom's shortest bond.", "A label such as O2 counts that element's sites, in the structure's order.", "The values with spin–orbit coupling rest on a further run, with no atom moved and the spins started along c. All the others leave it out. A small change in an actinide's spin doesn't show that the coupling matters little.", "The moments on plutonium are the spins alone, without the orbital moment, which opposes the spin and is usually as large or larger. The real moments on plutonium, and their order, may be quite different, or they may vanish."], "caution": "Some of these results are doubtful; see the notes after them.", "structure": {"cell": {"a": 9.539, "b": 5.782, "c": 8.75, "beta": 106.49}, "sites": [["Pu", "2a", 0, 0, 0], ["P", "4i", 0.299, 0, 0.8006], ["I", "2c", 0, 0, 0.5], ["O", "4i", 0.1836, 0, 0.8908], ["O", "4i", 0.2231, 0, 0.6149], ["O", "8j", 0.108, 0.2815, 0.1653]], "relaxed_in": "r²SCAN+U (U = 1 eV on Pu)", "starting_structure": "a calculated one from the Alexandria database"}, "values": {"magnetic_order": "antiferromagnetic", "kind_of_order_is_decided_in_this_method": true, "net_moment_μB_per_formula_unit": 0.0, "site_moments_μB": {"Pu": [3.55, -3.55], "I": [0.16, -0.16], "O2": [0.14, -0.14]}, "with_spin_orbit": {"sizes_of_spin_moments_μB": {"Pu": 3.4, "I": 0.13}}, "without_it_on_the_same_k_points": {"sizes_of_spin_moments_μB": {"Pu": 3.55, "I": 0.16}}, "list_of_orders": [{"order": "the ground state's order (spins opposed in half of the Pu–Pu pairs at 5.58 Å and none at 8.75 Å)", "energy_meV_per_magnetic_atom": -3.4}, {"order": "spins opposed in all of the Pu–Pu pairs at 5.58 Å and none at 8.75 Å", "energy_meV_per_magnetic_atom": -0.6}, {"order": "parallel spins", "energy_meV_per_magnetic_atom": 0}, {"order": "spins opposed in none of the Pu–Pu pairs at 5.58 Å and all at 8.75 Å", "energy_meV_per_magnetic_atom": 211}]}, "ground_state": {"method": "r²SCAN+U", "program": "dft", "energy_above_hull_meV_per_atom": 66}, "notes_on_the_results": {"notes": ["By their coarse meshes of k-points, the list's energies can be several meV off.", "Spins are opposed in half of the Pu–Pu pairs at 5.58 Å and in all at 5.78 Å. The spins form alternating (110) layers, 4.9 Å apart.", "This is the lowest state found from six collinear starts. The list's distances and energies, per Pu, are from rougher runs with fewer k-points, on the structure relaxed from parallel spins. With the full k-points, and relaxed only where that promised a gain, this state lies 3.3 meV per Pu below parallel spins. Relaxing this order promised next to no gain, so its structure is the one to which the parallel start relaxed. The list leaves out further states, from +213 up. In the list, the state at +211 is a metal.", "The electrons with a U may settle in several states, and this is the lowest that a search found in this cell."]}}